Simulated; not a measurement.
{"formula": "K3ZnNi2F9", "space_group": "P-3m1", "property": "effective masses", "method": {"name": "r²SCAN+U without spin–orbit coupling or phonons, as the bare bands' conductivity masses, averaged over each edge's carriers at 300 K", "program": "The DFT code and BoltzTraP2 26.3.1"}, "notes": ["A carrier's mass is the harmonic mean over directions.", "The distance to the next band is the least at one k-point, among the states within 0.1 eV of the edge.", "The moments are held in their order, which a real crystal may have lost at 300 K. Another order, even of nearly the same energy, can halve or double a heavy mass.", "These masses can depend strongly on the U, and with the same U two codes differed by a quarter in one of our tests. Real carriers in such a crystal may hop as small polarons, which are left out.", "The remaining notes are on the crystal's structure and ground state.", "In our tests on five chlorides and bromides, the gap in r²SCAN with a U was up to 1.5 eV too narrow. We have tested no fluoride, whose gap may be several eV too narrow.", "r²SCAN+U can choose the wrong magnetic order, or give one to a crystal that really has none."], "caution": "Some of these results are doubtful; see the notes after them.", "structure": {"cell": {"a": 5.691, "c": 6.97}, "sites": [["K", "1a", 0, 0, 0], ["K", "2d", "1/3", "2/3", 0.3319], ["Zn", "1b", 0, 0, 0.5], ["Ni", "2d", "1/3", "2/3", 0.8337], ["F", "3e", 0.5, 0, 0], ["F", "6i", 0.1674, 0.8326, 0.6675]], "relaxed_in": "r²SCAN+U (U = 2.4 eV on Ni)", "starting_structure": "a calculated one from the Alexandria database"}, "values": {"electron_mass_mₑ": 4.2, "electron_masses_by_direction_mₑ": {"in the ab plane": 3.4, "along c": 7.4}, "electron_density_of_states_mass_mₑ": 7.3, "effective_density_of_conduction_states_at_300_K_per_cm3": 4.9e+20, "conduction_bottom_at": "L", "distance_to_the_next_conduction_band_of_its_spin_eV": 0.1, "hole_mass_mₑ": 10, "hole_masses_by_direction_mₑ": {"in the ab plane": 9.2, "along c": 13}, "hole_density_of_states_mass_mₑ": 21, "effective_density_of_valence_states_at_300_K_per_cm3": 2.5e+21, "valence_top_at": "K", "distance_to_the_next_valence_band_of_its_spin_eV": 0.0}, "ground_state": {"method": "r²SCAN+U", "program": "dft", "energy_above_hull_meV_per_atom": 2, "magnetic_order": "antiferromagnetic"}, "notes_on_the_results": {"notes": ["The valence band comes within 0.02 eV of its top at L too.", "The remaining notes are on the crystal's structure and ground state.", "In rougher runs, whose k-points may differ, another magnetic order lies only 1.3 meV per Ni above the one that is given, and has a gap in r²SCAN+U that is about 0.4 eV narrower."], "on_the_method": {"known_error": "We have no test on magnets or on bands as narrow as its electrons' and holes', whose masses depend strongly on the functional and the U, and whose real carriers often hop as small polarons."}}, "run_times": {"this_property": ["r²SCAN+U single point with band energies, 5 runs (15 atoms, 243 k-points, spin-polarised): from 22 s (bands at 38 k-points) to 80 s (bands at 240 k-points) on 16 vCPUs (Intel Xeon), summing to 5.1 min.", "BoltzTraP2, band interpolation and Boltzmann transport (15 atoms, 14 bands, 471 irreducible k-points): 9 s on 4 vCPUs (AMD EPYC).", "Together these used 82 vCPU-minutes."]}}